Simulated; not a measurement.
{"formula": "TbHg", "space_group": "Pm-3m", "property": "plasma frequency and Fermi velocity", "method": {"name": "r²SCAN", "program": "Our DFT code and BoltzTraP2 26.3.1", "known_error": "In our tests on 28 metals, its plasma frequencies missed the measured ones by 13% in the median and were mostly too high, most of all in the magnets Fe and FeSn, at 1.7 and 2.6 times the measured."}, "notes": ["BoltzTraP2 interpolated the bands from 146 irreducible k-points. The sums over the Fermi surface are at 300 K, without spin–orbit coupling. The plasma frequency is Drude's, unscreened. All electrons are taken to have one mean free path λ, which isn't calculated. Correlations that make electrons heavier are left out.", "The remaining notes are on the crystal's structure and ground state.", "Tb is calculated as trivalent, with its 4f electrons held in the core, so their moment and levels are left out. Its PAW file is pslibrary's, regenerated with an added f projector that was set by agreement with VASP.", "The ground state's values with spin–orbit coupling are our DFT code's without it, plus the changes that VASP finds in r²SCAN, since our DFT code can't add it with our PAW files that hold 4f electrons in the core."], "values": {"plasma_frequency_eV": 4.56, "rms_fermi_velocity_1e5_m_per_s": 5.11, "resistivity_times_mean_free_path_1e-16_ohm_m2": 13.1}, "structure": {"cell": {"a": 3.707}, "sites": [["Tb", "1a", 0, 0, 0], ["Hg", "1b", 0.5, 0.5, 0.5]], "relaxed_in": "r²SCAN", "starting_structure": "a measured one from the Crystallography Open Database"}, "ground_state": {"method": "r²SCAN", "program": "our DFT code", "energy_above_hull_meV_per_atom": 0, "magnetic_order_without_4f_moments": "none"}, "run_times": {"this_property": ["Our DFT code, r²SCAN single point with band energies, 3 runs (2 atoms, 864 k-points): from 3 s (bands at 70 k-points) to 6 s (bands at 320 k-points) on 4 vCPUs (AMD EPYC), summing to 12 s.", "BoltzTraP2, band interpolation and Boltzmann transport, 2 runs (2 atoms, 3 bands): 7 s (146 irreducible k-points) and 9 s (70 irreducible k-points) on 4 vCPUs (AMD EPYC).", "Together these used 1.9 vCPU-minutes."]}}